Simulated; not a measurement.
{"formula": "Li2SiSeS2", "space_group": "Cmc2_1", "property": "electric field gradients and quadrupole couplings", "method": {"name": "r²SCAN", "program": "dft", "known_error": "In our tests on 74 crystals, 83 quadrupole couplings of various elements lay typically 10% from the measured ones, and within 25% four times in five, though small ones can be far off."}, "notes": ["The gradients are for atoms at rest. Vzz is the tensor's principal value of largest size. A coupling is the size of eQVzz/h, for the isotope's tabulated quadrupole moment Q (Stone, IAEA, INDC(NDS)-0833, 2021).", "The remaining notes are on the crystal's structure and ground state.", "The gap in r²SCAN is typically 20 to 30% too narrow, by our tests."], "structure": {"cell": {"a": 11.612, "b": 6.856, "c": 6.245}, "sites": [["Li", "8b", 0.1727, 0.1474, 0], ["Si", "4a", 0, 0.3279, 0.4669], ["Se", "4a", 0, 0.351, 0.8454], ["S", "8b", 0.1525, 0.1887, 0.3824]], "relaxed_in": "r²SCAN", "starting_structure": "a guess, made by putting other elements into another crystal's structure, and relaxing or resizing it with learned potentials"}, "values": {"sites": {"Li": {"Vzz_1e21_V_per_m2": 0.094, "asymmetry": 0.23, "Vzz_axis": "towards a neighbouring Se", "isotope": "7Li", "quadrupole_coupling_size_MHz": 0.091, "highest_NQR_line_MHz": 0.046}, "Si": {"Vzz_1e21_V_per_m2": -3.83, "asymmetry": 0.75}, "Se": {"Vzz_1e21_V_per_m2": -32.0, "asymmetry": 0.71}, "S": {"Vzz_1e21_V_per_m2": 12.5, "asymmetry": 0.05, "isotope": "33S", "quadrupole_coupling_size_MHz": 20.9, "highest_NQR_line_MHz": 10.5}}}, "ground_state": {"method": "r²SCAN", "program": "dft", "energy_above_hull_meV_per_atom": 1, "magnetic_order": "none"}, "run_times": {"this_property": ["r²SCAN single point with electric field gradients (12 atoms, 144 k-points): 30 s on 4 vCPUs (Intel Xeon)."]}}